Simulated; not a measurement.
{"formula": "FeSc2NpO8", "space_group": "Cmmm", "property": "effective masses", "method": {"name": "r²SCAN+U without spin–orbit coupling or phonons, as the bare bands' conductivity masses, averaged over each edge's carriers at 300 K", "program": "The DFT code and BoltzTraP2 26.3.1"}, "notes": ["A carrier's mass is the harmonic mean over directions.", "The distance to the next band is the least at one k-point, among the states within 0.1 eV of the edge.", "The masses are averaged over magnetic domains.", "The moments are held in their order, which a real crystal may have lost at 300 K. Another order, even of nearly the same energy, can halve or double a heavy mass.", "Values are capped at 50 mₑ. A heavier mass is only rough, and the interpolation's noise can make it far too light.", "These masses can depend strongly on the U, and with the same U two codes differed by a quarter in one of our tests. Real carriers in such a crystal may hop as small polarons, which are left out.", "In reality an actinide's 5f bands are much changed by spin–orbit coupling and by correlation, which are left out, so the figures for any edge that is made of them are only a rough guide.", "The remaining notes are on the crystal's structure and ground state.", "In our tests on oxides, the gap in r²SCAN with a U missed measured ones by 0.5 eV on average, and was about as often too wide as too narrow.", "With spin–orbit coupling a gap in r²SCAN+U is usually too narrow, so it needn't be nearer the real one than the gap without.", "r²SCAN+U can choose the wrong magnetic order, or give one to a crystal that really has none."], "caution": "Some of these results are doubtful; see the notes after them.", "structure": {"cell": {"a": 6.608, "b": 6.865, "c": 6.446}, "sites": [["Fe", "2a", 0, 0, 0], ["Sc", "4l", 0, 0.5, 0.2315], ["Np", "2d", 0, 0, 0.5], ["O", "4g", 0.2948, 0, 0], ["O", "4h", 0.2998, 0, 0.5], ["O", "8n", 0, 0.1887, 0.2578]], "relaxed_in": "r²SCAN+U (U = 2.5 eV on Fe)", "starting_structure": "a calculated one from the Alexandria database"}, "values": {"electron_mass_mₑ": "over 50", "electron_masses_by_direction_mₑ": {"along b": 34, "along a": "over 50", "along c": "over 50"}, "electron_density_of_states_mass_mₑ": 23, "effective_density_of_conduction_states_at_300_K_per_cm3": 2.7e+21, "distance_to_the_next_conduction_band_of_its_spin_eV": 0.02, "hole_mass_mₑ": 3.2, "hole_masses_by_direction_mₑ": {"along c": 1.8, "along a": 3.7, "along b": 8.8}, "hole_density_of_states_mass_mₑ": 3.8, "effective_density_of_valence_states_at_300_K_per_cm3": 1.8e+20, "distance_to_the_next_valence_band_of_its_spin_eV": 0.0}, "ground_state": {"method": "r²SCAN+U", "program": "dft", "energy_above_hull_meV_per_atom": 89, "magnetic_order": "antiferromagnetic"}, "notes_on_the_results": {"notes": ["Electrons: 33.8 mₑ along b, 59 along a and 3400 along c, with a harmonic mean of 64. Their density-of-states mass, with all bands and valleys, is 22.7 mₑ. At the edge's own wavevector, the next band of its spin lies 0.06 eV higher. Among the states within 0.1 eV of the edge, that vertical distance falls to about 0.02 eV.", "The gap of these bands, 0.92 eV, is well under HSE06's, 2.45, but HSE06 can overstate the gaps of such compounds, so either may be the nearer.", "The magnetic cell is twice as large as the crystal's primitive cell. That folds the bands, so the next band can be the same one, brought from another wavevector."], "on_the_method": {"known_error": "We have no test on magnets or on bands as narrow as its electrons' and holes', whose masses depend strongly on the functional and the U, and whose real carriers often hop as small polarons."}}, "run_times": {"this_property": ["r²SCAN+U single point with band energies, 5 runs (24 atoms, 128 k-points, spin-polarised): from 53 s (bands at 320 k-points) to 2.4 min (bands at 259 k-points) on 16 vCPUs, summing to 6.8 min.", "BoltzTraP2, band interpolation and Boltzmann transport (24 atoms, 16 bands, 584 irreducible k-points): 10 s on 4 vCPUs (AMD EPYC).", "Together these used 1.8 vCPU-hours."]}}